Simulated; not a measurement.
{"material": "monolayer Bi₂Te₃ on NiAl(110)", "family": "contacts to monolayer semiconductors", "design": {"channel": "Bi2Te3", "contact": "NiAl", "face": null}, "system": "monolayer Bi₂Te₃ on NiAl(110)", "channel": "Bi₂Te₃", "contact": "NiAl", "contact_structure": "B2", "contact_face": "(110)", "method": "One unstrained sheet on a slab of the contact, relaxed in r²SCAN+rVV10 by our DFT code, with 0.1 eV of Gaussian smearing, from a structure that the learned potential PET-MAD had chosen and relaxed. The Fermi level and the electrostatic potential are from r²SCAN+rVV10 single points in our DFT code. The work of separation is from r²SCAN+rVV10 single points on the whole and its two parts, in our DFT code. The free sheet's HSE06 band edges, from our DFT code, with spin–orbit shifts from HSE06 runs with and without the coupling in our DFT code, are placed by the electrostatic potential at the sheet's innermost atoms. The values are the cells' weighted mean. The check against measurements used spin–orbit shifts from r²SCAN+rVV10 in VASP, and wasn't repeated with the shifts that are used here.", "check_against_measurements": {"summary": "Against published spectra of 18 monolayers on clean conductors (such as those of Bruix et al.), hole barriers were 0.20 eV off (root mean square, and 0.64 at worst), and the change from one channel to another 0.13 eV off, while three monolayer transistors' electron barriers (Xing et al. and Liu et al.) were 0.16 to 0.63 eV under the calculated ones. The change from one contact to another is much less sure: in those spectra it was 0.23 eV off, no better than predicting no change (0.20), and in devices, mostly of thicker flakes that were calculated as one sheet, it was 0.34 eV off against 0.42, a gain that rests on one laboratory's series, with only 5 of 14 large calculated changes measured at half their size or more. One more measured contact gave no result, as its relaxation didn't settle. A later comparison, with one spectrum each of MoSSe, WSSe, PtTe₂, phosphorene, arsenene and PbI₂ (such as that of Sakano et al.), was worse: their hole barriers were 0.38 eV off (0.73 for phosphorene), and a change of channel 0.41 eV, against 0.73 for predicting none. Beyond those, only the dichalcogenides of Mo and W, PtSe₂, InSe and GaSe were compared. The other properties, the metallic compounds and most of the other contacts weren't.", "properties": {"electron barrier": {"bar": "missed, with an error of 0.23 eV in a change of contact in spectra, against 0.20 for predicting no change, though it met the bar in devices and, over all the spectra, for a change of channel", "least_change_taken_as_resolved": "0.45 eV"}, "hole barrier": {"bar": "missed, with an error of 0.23 eV in a change of contact in spectra, against 0.20 for predicting no change, though it met the bar in devices and, over all the spectra, for a change of channel", "least_change_taken_as_resolved": "0.45 eV"}}, "failed": {"a barrier's change between two contacts, against spectra": "an error in a change of 0.23 eV, against a bar of 0.40 and 0.20 for predicting no change, though it beat that against devices"}}, "limits": "This is an ideal, clean and static contact to an undoped sheet, unlike a metal that is evaporated straight onto one. The free sheet's edges are moved rigidly, which leaves out the contact's screening of the gap and the mixing of their states. Barriers read from transistors can be far lower. Only pure Fe, Co and Ni have spin, and no charge density wave is looked for, though a contact's free top layer can relax into one. The sheet can shift one thin slab's work function by up to about 0.3 eV.", "caution": "Some of these results are doubtful; see the notes after them.", "definitions": "The electron barrier is the sheet's conduction edge less the Fermi level, and the hole barrier the Fermi level less its valence edge. The spacing is between the two facing planes of atoms. The work of separation parts the two without letting either relax.", "free_sheet": {"structure": "quintuple layer", "lattice_A": [4.372, 4.372], "ionisation_energy_eV": 5.577, "electron_affinity_eV": 5.139}, "values": {"electron_barrier_eV": -0.813, "hole_barrier_eV": 1.25, "work_function_of_slab_underside_eV": 4.902, "vacuum_level_change_on_adding_sheet_eV": -0.43, "rigid_work_of_separation_J_per_m2": 1.387, "spacing_between_outer_planes_A": 2.339}, "cells": [{"contact_thickness": "5 planes", "contact_strains": [0.0225, 0.0018], "area_A2": 165.54, "weight": 0.5, "values": {"electron_barrier_eV": -0.811, "hole_barrier_eV": 1.248, "work_function_of_slab_underside_eV": 4.9, "vacuum_level_change_on_adding_sheet_eV": -0.429, "rigid_work_of_separation_J_per_m2": 1.383, "spacing_between_outer_planes_A": 2.342}, "largest_force_eV_per_A": 0.03, "structure_from_learned_potential": {"cell_A": [[-8.744, 0.0, 0.0], [-2.186, -18.932, 0.0], [0.0, 0.0, 32.296]], "symbols": ["Bi", "Bi", "Te", "Te", "Te", "Bi", "Bi", "Te", "Te", "Te", "Bi", "Bi", "Te", "Te", "Te", "Bi", "Bi", "Te", "Te", "Te", "Bi", "Bi", "Te", "Te", "Te", "Bi", "Bi", "Te", "Te", "Te", "Bi", "Bi", "Te", "Te", "Te", "Bi", "Bi", "Te", "Te", "Te", "Bi", "Bi", "Te", "Te", "Te", "Bi", "Bi", "Te", "Te", "Te", "Al", "Al", "Al", "Al", "Al", "Al", "Al", "Al", "Al", "Al", "Al", "Al", "Al", "Al", "Ni", "Ni", "Ni", "Ni", "Ni", "Ni", "Ni", "Ni", "Ni", "Ni", "Ni", "Ni", "Ni", "Ni", "Al", "Al", "Al", "Al", "Al", "Al", "Al", "Al", "Al", "Al", "Al", "Al", "Al", "Al", "Ni", "Ni", "Ni", "Ni", "Ni", "Ni", "Ni", "Ni", "Ni", "Ni", "Ni", "Ni", "Ni", "Ni", "Al", "Al", "Al", "Al", "Al", "Al", "Al", "Al", "Al", "Al", "Al", "Al", "Al", "Al", "Ni", "Ni", "Ni", "Ni", "Ni", "Ni", "Ni", "Ni", "Ni", "Ni", "Ni", "Ni", "Ni", "Ni", "Al", "Al", "Al", "Al", "Al", "Al", "Al", "Al", "Al", "Al", "Al", "Al", "Al", "Al", "Ni", "Ni", "Ni", "Ni", "Ni", "Ni", "Ni", "Ni", "Ni", "Ni", "Ni", "Ni", "Ni", "Ni", "Al", "Al", "Al", "Al", "Al", "Al", "Al", "Al", "Al", "Al", "Al", "Al", "Al", "Al", "Ni", "Ni", "Ni", "Ni", "Ni", "Ni", "Ni", "Ni", "Ni", "Ni", "Ni", "Ni", "Ni", "Ni"], "positions_A": [[-15.693, -20.495, 23.509], [-15.787, -17.919, 19.341], [-13.543, -19.339, 21.344], [-16.246, -20.165, 17.437], [-15.495, -17.99, 25.252], [-11.295, -20.537, 23.364], [-11.402, -17.959, 19.485], [-9.117, -19.11, 21.401], [-11.586, -20.486, 17.604], [-11.101, -17.956, 25.171], [-13.301, -16.763, 23.523], [-13.187, -14.255, 19.316], [-11.082, -15.438, 21.487], [-13.631, -16.817, 17.279], [-13.143, -14.238, 25.233], [-15.337, -12.872, 23.559], [-15.229, -10.413, 19.407], [-12.982, -11.699, 21.14], [-15.402, -12.944, 17.695], [-15.399, -10.37, 25.284], [-8.907, -16.713, 23.463], [-8.94, -14.092, 19.501], [-6.696, -15.304, 21.336], [-9.228, -16.572, 17.696], [-8.749, -14.112, 25.234], [-10.96, -12.911, 23.589], [-10.731, -10.254, 19.36], [-8.689, -11.59, 21.474], [-11.027, -12.852, 17.286], [-11.123, -10.4, 25.289], [-13.303, -9.139, 23.377], [-13.423, -6.75, 19.69], [-11.002, -7.932, 21.401], [-12.951, -9.052, 17.643], [-13.494, -6.683, 25.175], [-8.966, -9.148, 23.666], [-7.361, -5.744, 18.032], [-6.775, -7.933, 21.456], [-8.351, -9.072, 17.272], [-9.166, -6.578, 25.296], [-11.318, -5.376, 23.486], [-11.347, -3.1, 19.406], [-9.203, -4.082, 21.377], [-10.252, -5.51, 17.593], [-11.303, -2.84, 25.154], [-6.953, -5.389, 23.537], [-7.161, -2.945, 19.306], [-4.872, -4.075, 21.432], [-4.602, -4.719, 17.064], [-6.958, -2.836, 25.203], [-7.786, -2.714, 15.104], [-3.8, -1.321, 15.12], [0.066, 0.035, 15.103], [-6.894, -5.413, 15.161], [-2.883, -3.994, 15.06], [-5.951, -8.115, 15.094], [-2.072, -6.801, 15.128], [-8.898, -12.161, 15.084], [-5.032, -10.836, 15.103], [-1.197, -9.502, 15.102], [-7.948, -14.871, 15.095], [-4.1, -13.537, 15.09], [-7.017, -17.578, 15.074], [-3.063, -16.2, 15.09], [-5.385, -3.359, 15.02], [-1.414, -1.976, 15.116], [-6.282, -0.663, 15.088], [-4.47, -6.138, 14.995], [-9.322, -4.744, 15.15], [-3.57, -8.816, 15.133], [-8.358, -7.471, 15.06], [-6.496, -12.85, 15.167], [-2.616, -11.508, 15.05], [-7.436, -10.154, 15.069], [-5.545, -15.546, 15.067], [-10.369, -14.187, 15.073], [-4.562, -18.228, 15.05], [-9.41, -16.876, 15.162], [-1.015, -3.381, 13.104], [-5.855, -2.028, 13.104], [-1.952, -0.676, 13.104], [-8.822, -6.085, 13.104], [-4.919, -4.733, 13.104], [-7.885, -8.79, 13.104], [-3.982, -7.437, 13.104], [-2.108, -12.846, 13.104], [-6.948, -11.494, 13.104], [-3.045, -10.142, 13.104], [-9.915, -15.551, 13.104], [-6.012, -14.199, 13.104], [-8.978, -18.256, 13.104], [-5.075, -16.903, 13.104], [-7.339, -4.057, 13.104], [-3.435, -2.704, 13.104], [-8.276, -1.352, 13.104], [-6.402, -6.761, 13.104], [-2.498, -5.409, 13.104], [-5.465, -9.466, 13.104], [-1.562, -8.114, 13.104], [-8.432, -13.523, 13.104], [-4.528, -12.17, 13.104], [-9.369, -10.818, 13.104], [-7.495, -16.227, 13.104], [-3.591, -14.875, 13.104], [-4.372, 0.0, 13.104], [-2.654, -17.579, 13.104], [-2.967, -4.057, 11.086], [-7.807, -2.704, 11.086], [-3.904, -1.352, 11.086], [-2.03, -6.761, 11.086], [-6.87, -5.409, 11.086], [-1.093, -9.466, 11.086], [-5.934, -8.114, 11.086], [-4.06, -13.523, 11.086], [-8.9, -12.17, 11.086], [-4.997, -10.818, 11.086], [-3.123, -16.227, 11.086], [-7.963, -14.875, 11.086], [-2.186, -18.932, 11.086], [-7.026, -17.579, 11.086], [-9.291, -4.733, 11.075], [-5.387, -3.381, 11.075], [-1.483, -2.028, 11.075], [-8.354, -7.437, 11.075], [-4.45, -6.085, 11.075], [-7.417, -10.142, 11.075], [-3.513, -8.79, 11.075], [-10.384, -14.199, 11.075], [-6.48, -12.846, 11.075], [-2.576, -11.494, 11.075], [-9.447, -16.903, 11.075], [-5.543, -15.551, 11.075], [-6.324, -0.676, 11.075], [-4.606, -18.256, 11.075], [-4.919, -4.733, 9.047], [-1.015, -3.381, 9.047], [-5.855, -2.028, 9.047], [-3.982, -7.437, 9.047], [-8.822, -6.085, 9.047], [-3.045, -10.142, 9.047], [-7.885, -8.79, 9.047], [-6.012, -14.199, 9.047], [-2.108, -12.846, 9.047], [-6.948, -11.494, 9.047], [-5.075, -16.903, 9.047], [-9.915, -15.551, 9.047], [-1.952, -0.676, 9.047], [-8.978, -18.256, 9.047], [-2.498, -5.409, 9.1], [-7.339, -4.057, 9.1], [-3.435, -2.704, 9.1], [-1.562, -8.114, 9.1], [-6.402, -6.761, 9.1], [-9.369, -10.818, 9.1], [-5.465, -9.466, 9.1], [-3.591, -14.875, 9.1], [-8.432, -13.523, 9.1], [-4.528, -12.17, 9.1], [-2.654, -17.579, 9.1], [-7.495, -16.227, 9.1], [-8.276, -1.352, 9.1], [-4.372, 0.0, 9.1], [-6.87, -5.409, 7.0], [-2.967, -4.057, 7.0], [-7.807, -2.704, 7.0], [-5.934, -8.114, 7.0], [-2.03, -6.761, 7.0], [-4.997, -10.818, 7.0], [-1.093, -9.466, 7.0], [-7.963, -14.875, 7.0], [-4.06, -13.523, 7.0], [-8.9, -12.17, 7.0], [-7.026, -17.579, 7.0], [-3.123, -16.227, 7.0], [-3.904, -1.352, 7.0], [-2.186, -18.932, 7.0], [-4.45, -6.085, 7.125], [-9.291, -4.733, 7.125], [-5.387, -3.381, 7.125], [-3.513, -8.79, 7.125], [-8.354, -7.437, 7.125], [-2.576, -11.494, 7.125], [-7.417, -10.142, 7.125], [-5.543, -15.551, 7.125], [-10.384, -14.199, 7.125], [-6.48, -12.846, 7.125], [-4.606, -18.256, 7.125], [-9.447, -16.903, 7.125], [-1.483, -2.028, 7.125], [-6.324, -0.676, 7.125]]}, "structure_after_dft": {"cell_A": [[-8.744, 0.0, 0.0], [-2.186, -18.932, 0.0], [0.0, 0.0, 32.296]], "symbols": ["Bi", "Bi", "Te", "Te", "Te", "Bi", "Bi", "Te", "Te", "Te", "Bi", "Bi", "Te", "Te", "Te", "Bi", "Bi", "Te", "Te", "Te", "Bi", "Bi", "Te", "Te", "Te", "Bi", "Bi", "Te", "Te", "Te", "Bi", "Bi", "Te", "Te", "Te", "Bi", "Bi", "Te", "Te", "Te", "Bi", "Bi", "Te", "Te", "Te", "Bi", "Bi", "Te", "Te", "Te", "Al", "Al", "Al", "Al", "Al", "Al", "Al", "Al", "Al", "Al", "Al", "Al", "Al", "Al", "Ni", "Ni", "Ni", "Ni", "Ni", "Ni", "Ni", "Ni", "Ni", "Ni", "Ni", "Ni", "Ni", "Ni", "Al", "Al", "Al", "Al", "Al", "Al", "Al", "Al", "Al", "Al", "Al", "Al", "Al", "Al", "Ni", "Ni", "Ni", "Ni", "Ni", "Ni", "Ni", "Ni", "Ni", "Ni", "Ni", "Ni", "Ni", "Ni", "Al", "Al", "Al", "Al", "Al", "Al", "Al", "Al", "Al", "Al", "Al", "Al", "Al", "Al", "Ni", "Ni", "Ni", "Ni", "Ni", "Ni", "Ni", "Ni", "Ni", "Ni", "Ni", "Ni", "Ni", "Ni", "Al", "Al", "Al", "Al", "Al", "Al", "Al", "Al", "Al", "Al", "Al", "Al", "Al", "Al", "Ni", "Ni", "Ni", "Ni", "Ni", "Ni", "Ni", "Ni", "Ni", "Ni", "Ni", "Ni", "Ni", "Ni", "Al", "Al", "Al", "Al", "Al", "Al", "Al", "Al", "Al", "Al", "Al", "Al", "Al", "Al", "Ni", "Ni", "Ni", "Ni", "Ni", "Ni", "Ni", "Ni", "Ni", "Ni", "Ni", "Ni", "Ni", "Ni"], "positions_A": [[-15.666, -20.474, 23.458], [-15.812, -17.925, 19.303], [-13.495, -19.292, 21.328], [-16.255, -20.164, 17.398], [-15.447, -17.977, 25.197], [-11.29, -20.549, 23.328], [-11.406, -17.945, 19.445], [-9.06, -19.138, 21.434], [-11.606, -20.514, 17.544], [-11.095, -17.944, 25.132], [-13.275, -16.782, 23.427], [-13.181, -14.267, 19.293], [-11.065, -15.474, 21.405], [-13.633, -16.794, 17.286], [-13.181, -14.215, 25.16], [-15.331, -12.868, 23.461], [-15.224, -10.432, 19.407], [-13.029, -11.671, 21.221], [-15.384, -12.94, 17.662], [-15.397, -10.345, 25.162], [-8.893, -16.736, 23.452], [-8.897, -14.118, 19.445], [-6.674, -15.317, 21.318], [-9.224, -16.583, 17.643], [-8.75, -14.108, 25.183], [-10.977, -12.923, 23.56], [-10.72, -10.171, 19.314], [-8.744, -11.602, 21.389], [-11.019, -12.855, 17.305], [-11.139, -10.421, 25.225], [-13.292, -9.11, 23.308], [-13.477, -6.708, 19.636], [-10.985, -7.881, 21.333], [-12.99, -9.032, 17.6], [-13.446, -6.646, 25.155], [-8.989, -9.159, 23.572], [-7.325, -5.739, 18.032], [-6.783, -7.933, 21.443], [-8.384, -9.061, 17.294], [-9.119, -6.581, 25.183], [-11.318, -5.329, 23.472], [-11.3, -3.286, 19.247], [-9.147, -4.106, 21.398], [-10.195, -5.6, 17.574], [-11.241, -2.833, 25.145], [-6.89, -5.368, 23.475], [-7.217, -2.928, 19.285], [-4.82, -4.045, 21.389], [-4.587, -4.655, 17.047], [-6.911, -2.826, 25.143], [-7.798, -2.731, 15.104], [-3.796, -1.32, 15.117], [0.062, 0.039, 15.095], [-6.894, -5.42, 15.153], [-2.875, -4.002, 15.054], [-5.955, -8.107, 15.095], [-2.083, -6.817, 15.101], [-8.9, -12.159, 15.079], [-5.05, -10.834, 15.104], [-1.211, -9.513, 15.1], [-7.952, -14.871, 15.091], [-4.113, -13.544, 15.084], [-7.026, -17.59, 15.074], [-3.059, -16.197, 15.088], [-5.39, -3.336, 15.016], [-1.415, -1.975, 15.112], [-6.299, -0.681, 15.092], [-4.462, -6.117, 14.993], [-9.324, -4.792, 15.165], [-3.582, -8.825, 15.13], [-8.368, -7.489, 15.075], [-6.505, -12.852, 15.172], [-2.625, -11.528, 15.059], [-7.473, -10.138, 15.078], [-5.543, -15.567, 15.069], [-10.383, -14.17, 15.091], [-4.564, -18.211, 15.063], [-9.407, -16.871, 15.148], [-1.015, -3.381, 13.105], [-5.855, -2.028, 13.105], [-1.952, -0.676, 13.105], [-8.822, -6.085, 13.105], [-4.919, -4.733, 13.105], [-7.885, -8.79, 13.105], [-3.982, -7.437, 13.105], [-2.108, -12.846, 13.105], [-6.948, -11.494, 13.105], [-3.045, -10.142, 13.105], [-9.915, -15.551, 13.105], [-6.012, -14.199, 13.105], [-8.978, -18.256, 13.105], [-5.075, -16.903, 13.105], [-7.339, -4.057, 13.116], [-3.435, -2.704, 13.116], [-8.276, -1.352, 13.116], [-6.402, -6.761, 13.116], [-2.498, -5.409, 13.116], [-5.465, -9.466, 13.116], [-1.562, -8.114, 13.116], [-8.432, -13.523, 13.116], [-4.528, -12.17, 13.116], [-9.369, -10.818, 13.116], [-7.495, -16.227, 13.116], [-3.591, -14.875, 13.116], [-4.372, 0.0, 13.116], [-2.654, -17.579, 13.116], [-2.967, -4.057, 11.104], [-7.807, -2.704, 11.104], [-3.904, -1.352, 11.104], [-2.03, -6.761, 11.104], [-6.87, -5.409, 11.104], [-1.093, -9.466, 11.104], [-5.934, -8.114, 11.104], [-4.06, -13.523, 11.104], [-8.9, -12.17, 11.104], [-4.997, -10.818, 11.104], [-3.123, -16.227, 11.104], [-7.963, -14.875, 11.104], [-2.186, -18.932, 11.104], [-7.026, -17.579, 11.104], [-9.291, -4.733, 11.087], [-5.387, -3.381, 11.087], [-1.483, -2.028, 11.087], [-8.354, -7.437, 11.087], [-4.45, -6.085, 11.087], [-7.417, -10.142, 11.087], [-3.513, -8.79, 11.087], [-10.384, -14.199, 11.087], [-6.48, -12.846, 11.087], [-2.576, -11.494, 11.087], [-9.447, -16.903, 11.087], [-5.543, -15.551, 11.087], [-6.324, -0.676, 11.087], [-4.606, -18.256, 11.087], [-4.919, -4.733, 9.082], [-1.015, -3.381, 9.082], [-5.855, -2.028, 9.082], [-3.982, -7.437, 9.082], [-8.822, -6.085, 9.082], [-3.045, -10.142, 9.082], [-7.885, -8.79, 9.082], [-6.012, -14.199, 9.082], [-2.108, -12.846, 9.082], [-6.948, -11.494, 9.082], [-5.075, -16.903, 9.082], [-9.915, -15.551, 9.082], [-1.952, -0.676, 9.082], [-8.978, -18.256, 9.082], [-2.498, -5.409, 9.103], [-7.339, -4.057, 9.103], [-3.435, -2.704, 9.103], [-1.562, -8.114, 9.103], [-6.402, -6.761, 9.103], [-9.369, -10.818, 9.103], [-5.465, -9.466, 9.103], [-3.591, -14.875, 9.103], [-8.432, -13.523, 9.103], [-4.528, -12.17, 9.103], [-2.654, -17.579, 9.103], [-7.495, -16.227, 9.103], [-8.276, -1.352, 9.103], [-4.372, 0.0, 9.103], [-6.87, -5.409, 7.008], [-2.967, -4.057, 7.008], [-7.807, -2.704, 7.008], [-5.934, -8.114, 7.008], [-2.03, -6.761, 7.008], [-4.997, -10.818, 7.008], [-1.093, -9.466, 7.008], [-7.963, -14.875, 7.008], [-4.06, -13.523, 7.008], [-8.9, -12.17, 7.008], [-7.026, -17.579, 7.008], [-3.123, -16.227, 7.008], [-3.904, -1.352, 7.008], [-2.186, -18.932, 7.008], [-4.45, -6.085, 7.178], [-9.291, -4.733, 7.178], [-5.387, -3.381, 7.178], [-3.513, -8.79, 7.178], [-8.354, -7.437, 7.178], [-2.576, -11.494, 7.178], [-7.417, -10.142, 7.178], [-5.543, -15.551, 7.178], [-10.384, -14.199, 7.178], [-6.48, -12.846, 7.178], [-4.606, -18.256, 7.178], [-9.447, -16.903, 7.178], [-1.483, -2.028, 7.178], [-6.324, -0.676, 7.178]]}}, {"contact_thickness": "6 planes", "contact_strains": [0.0225, 0.0018], "area_A2": 165.54, "weight": 0.5, "values": {"electron_barrier_eV": -0.815, "hole_barrier_eV": 1.253, "work_function_of_slab_underside_eV": 4.904, "vacuum_level_change_on_adding_sheet_eV": -0.432, "rigid_work_of_separation_J_per_m2": 1.391, "spacing_between_outer_planes_A": 2.336}, "largest_force_eV_per_A": 0.034, "structure_from_learned_potential": {"cell_A": [[-8.744, 0.0, 0.0], [-2.186, -18.932, 0.0], [0.0, 0.0, 34.312]], "symbols": ["Bi", "Bi", "Te", "Te", "Te", "Bi", "Bi", "Te", "Te", "Te", "Bi", "Bi", "Te", "Te", "Te", "Bi", "Bi", "Te", "Te", "Te", "Bi", "Bi", "Te", "Te", "Te", "Bi", "Bi", "Te", "Te", "Te", "Bi", "Bi", "Te", "Te", "Te", "Bi", "Bi", "Te", "Te", "Te", "Bi", "Bi", "Te", "Te", "Te", "Bi", "Bi", "Te", "Te", "Te", "Al", "Al", "Al", "Al", "Al", "Al", "Al", "Al", "Al", "Al", "Al", "Al", "Al", "Al", "Ni", "Ni", "Ni", "Ni", "Ni", "Ni", "Ni", "Ni", "Ni", "Ni", "Ni", "Ni", "Ni", "Ni", "Al", "Al", "Al", "Al", "Al", "Al", "Al", "Al", "Al", "Al", "Al", "Al", "Al", "Al", "Ni", "Ni", "Ni", "Ni", "Ni", "Ni", "Ni", "Ni", "Ni", "Ni", "Ni", "Ni", "Ni", "Ni", "Al", "Al", "Al", "Al", "Al", "Al", "Al", "Al", "Al", "Al", "Al", "Al", "Al", "Al", "Ni", "Ni", "Ni", "Ni", "Ni", "Ni", "Ni", "Ni", "Ni", "Ni", "Ni", "Ni", "Ni", "Ni", "Al", "Al", "Al", "Al", "Al", "Al", "Al", "Al", "Al", "Al", "Al", "Al", "Al", "Al", "Ni", "Ni", "Ni", "Ni", "Ni", "Ni", "Ni", "Ni", "Ni", "Ni", "Ni", "Ni", "Ni", "Ni", "Al", "Al", "Al", "Al", "Al", "Al", "Al", "Al", "Al", "Al", "Al", "Al", "Al", "Al", "Ni", "Ni", "Ni", "Ni", "Ni", "Ni", "Ni", "Ni", "Ni", "Ni", "Ni", "Ni", "Ni", "Ni", "Al", "Al", "Al", "Al", "Al", "Al", "Al", "Al", "Al", "Al", "Al", "Al", "Al", "Al", "Ni", "Ni", "Ni", "Ni", "Ni", "Ni", "Ni", "Ni", "Ni", "Ni", "Ni", "Ni", "Ni", "Ni"], "positions_A": [[-16.95, -27.028, 25.552], [-17.16, -24.579, 21.316], [-14.871, -25.713, 23.446], [-14.597, -26.357, 19.084], [-16.959, -24.474, 27.221], [-12.569, -27.012, 25.501], [-12.599, -24.728, 21.435], [-10.452, -25.717, 23.394], [-11.505, -27.145, 19.612], [-12.562, -24.477, 27.172], [-14.766, -23.202, 25.525], [-14.855, -20.621, 21.36], [-12.612, -22.044, 23.362], [-15.308, -22.867, 19.455], [-14.561, -20.695, 27.266], [-16.721, -19.418, 25.48], [-16.752, -16.798, 21.522], [-14.505, -18.01, 23.354], [-17.041, -19.275, 19.715], [-16.558, -16.819, 27.251], [-10.366, -23.241, 25.386], [-10.474, -20.658, 21.501], [-8.189, -21.814, 23.415], [-10.655, -23.186, 19.622], [-10.169, -20.661, 27.192], [-12.367, -19.462, 25.545], [-12.255, -16.957, 21.335], [-10.15, -18.14, 23.505], [-12.697, -19.518, 19.297], [-12.207, -16.94, 27.254], [-14.402, -15.576, 25.576], [-14.293, -13.119, 21.425], [-12.05, -14.402, 23.162], [-14.47, -15.65, 19.713], [-14.462, -13.076, 27.302], [-10.023, -15.615, 25.606], [-9.791, -12.958, 21.376], [-7.754, -14.296, 23.493], [-10.092, -15.558, 19.304], [-10.19, -13.107, 27.308], [-12.365, -11.846, 25.394], [-12.486, -9.457, 21.706], [-10.066, -10.638, 23.417], [-12.014, -11.76, 19.659], [-12.558, -9.385, 27.189], [-8.03, -11.855, 25.685], [-6.428, -8.45, 20.049], [-5.842, -10.639, 23.472], [-7.415, -11.777, 19.293], [-8.231, -9.285, 27.312], [-7.741, -2.67, 17.123], [-3.894, -1.351, 17.093], [0.059, 0.026, 17.109], [-6.848, -5.418, 17.122], [-2.863, -4.026, 17.138], [-5.957, -8.117, 17.18], [-1.946, -6.699, 17.08], [-9.004, -12.207, 17.121], [-5.013, -10.819, 17.113], [-1.135, -9.504, 17.147], [-7.962, -14.867, 17.103], [-4.094, -13.54, 17.122], [-7.01, -17.575, 17.114], [-3.164, -16.242, 17.109], [-5.345, -3.367, 17.107], [-1.439, -2.001, 17.069], [-6.287, -0.649, 17.18], [-4.446, -6.063, 17.039], [-9.221, -4.681, 17.134], [-3.534, -8.841, 17.014], [-8.383, -7.447, 17.17], [-6.499, -12.859, 17.089], [-2.631, -11.519, 17.151], [-7.421, -10.176, 17.08], [-5.56, -15.554, 17.186], [-10.423, -14.213, 17.068], [-4.609, -18.25, 17.084], [-9.433, -16.894, 17.091], [-1.015, -3.381, 15.124], [-5.855, -2.028, 15.124], [-1.952, -0.676, 15.124], [-8.822, -6.085, 15.124], [-4.919, -4.733, 15.124], [-7.885, -8.79, 15.124], [-3.982, -7.437, 15.124], [-2.108, -12.846, 15.124], [-6.948, -11.494, 15.124], [-3.045, -10.142, 15.124], [-9.915, -15.551, 15.124], [-6.012, -14.199, 15.124], [-8.978, -18.256, 15.124], [-5.075, -16.903, 15.124], [-7.339, -4.057, 15.122], [-3.435, -2.704, 15.122], [-8.276, -1.352, 15.122], [-6.402, -6.761, 15.122], [-2.498, -5.409, 15.122], [-5.465, -9.466, 15.122], [-1.562, -8.114, 15.122], [-8.432, -13.523, 15.122], [-4.528, -12.17, 15.122], [-9.369, -10.818, 15.122], [-7.495, -16.227, 15.122], [-3.591, -14.875, 15.122], [-4.372, 0.0, 15.122], [-2.654, -17.579, 15.122], [-2.967, -4.057, 13.101], [-7.807, -2.704, 13.101], [-3.904, -1.352, 13.101], [-2.03, -6.761, 13.101], [-6.87, -5.409, 13.101], [-1.093, -9.466, 13.101], [-5.934, -8.114, 13.101], [-4.06, -13.523, 13.101], [-8.9, -12.17, 13.101], [-4.997, -10.818, 13.101], [-3.123, -16.227, 13.101], [-7.963, -14.875, 13.101], [-2.186, -18.932, 13.101], [-7.026, -17.579, 13.101], [-9.291, -4.733, 13.105], [-5.387, -3.381, 13.105], [-1.483, -2.028, 13.105], [-8.354, -7.437, 13.105], [-4.45, -6.085, 13.105], [-7.417, -10.142, 13.105], [-3.513, -8.79, 13.105], [-10.384, -14.199, 13.105], [-6.48, -12.846, 13.105], [-2.576, -11.494, 13.105], [-9.447, -16.903, 13.105], [-5.543, -15.551, 13.105], [-6.324, -0.676, 13.105], [-4.606, -18.256, 13.105], [-4.919, -4.733, 11.086], [-1.015, -3.381, 11.086], [-5.855, -2.028, 11.086], [-3.982, -7.437, 11.086], [-8.822, -6.085, 11.086], [-3.045, -10.142, 11.086], [-7.885, -8.79, 11.086], [-6.012, -14.199, 11.086], [-2.108, -12.846, 11.086], [-6.948, -11.494, 11.086], [-5.075, -16.903, 11.086], [-9.915, -15.551, 11.086], [-1.952, -0.676, 11.086], [-8.978, -18.256, 11.086], [-2.498, -5.409, 11.072], [-7.339, -4.057, 11.072], [-3.435, -2.704, 11.072], [-1.562, -8.114, 11.072], [-6.402, -6.761, 11.072], [-9.369, -10.818, 11.072], [-5.465, -9.466, 11.072], [-3.591, -14.875, 11.072], [-8.432, -13.523, 11.072], [-4.528, -12.17, 11.072], [-2.654, -17.579, 11.072], [-7.495, -16.227, 11.072], [-8.276, -1.352, 11.072], [-4.372, 0.0, 11.072], [-6.87, -5.409, 9.046], [-2.967, -4.057, 9.046], [-7.807, -2.704, 9.046], [-5.934, -8.114, 9.046], [-2.03, -6.761, 9.046], [-4.997, -10.818, 9.046], [-1.093, -9.466, 9.046], [-7.963, -14.875, 9.046], [-4.06, -13.523, 9.046], [-8.9, -12.17, 9.046], [-7.026, -17.579, 9.046], [-3.123, -16.227, 9.046], [-3.904, -1.352, 9.046], [-2.186, -18.932, 9.046], [-4.45, -6.085, 9.1], [-9.291, -4.733, 9.1], [-5.387, -3.381, 9.1], [-3.513, -8.79, 9.1], [-8.354, -7.437, 9.1], [-2.576, -11.494, 9.1], [-7.417, -10.142, 9.1], [-5.543, -15.551, 9.1], [-10.384, -14.199, 9.1], [-6.48, -12.846, 9.1], [-4.606, -18.256, 9.1], [-9.447, -16.903, 9.1], [-1.483, -2.028, 9.1], [-6.324, -0.676, 9.1], [-8.822, -6.085, 7.0], [-4.919, -4.733, 7.0], [-1.015, -3.381, 7.0], [-7.885, -8.79, 7.0], [-3.982, -7.437, 7.0], [-6.948, -11.494, 7.0], [-3.045, -10.142, 7.0], [-9.915, -15.551, 7.0], [-6.012, -14.199, 7.0], [-2.108, -12.846, 7.0], [-8.978, -18.256, 7.0], [-5.075, -16.903, 7.0], [-5.855, -2.028, 7.0], [-1.952, -0.676, 7.0], [-6.402, -6.761, 7.124], [-2.498, -5.409, 7.124], [-7.339, -4.057, 7.124], [-5.465, -9.466, 7.124], [-1.562, -8.114, 7.124], [-4.528, -12.17, 7.124], [-9.369, -10.818, 7.124], [-7.495, -16.227, 7.124], [-3.591, -14.875, 7.124], [-8.432, -13.523, 7.124], [-4.372, 0.0, 7.124], [-2.654, -17.579, 7.124], [-3.435, -2.704, 7.124], [-8.276, -1.352, 7.124]]}, "structure_after_dft": {"cell_A": [[-8.744, 0.0, 0.0], [-2.186, -18.932, 0.0], [0.0, 0.0, 34.312]], "symbols": ["Bi", "Bi", "Te", "Te", "Te", "Bi", "Bi", "Te", "Te", "Te", "Bi", "Bi", "Te", "Te", "Te", "Bi", "Bi", "Te", "Te", "Te", "Bi", "Bi", "Te", "Te", "Te", "Bi", "Bi", "Te", "Te", "Te", "Bi", "Bi", "Te", "Te", "Te", "Bi", "Bi", "Te", "Te", "Te", "Bi", "Bi", "Te", "Te", "Te", "Bi", "Bi", "Te", "Te", "Te", "Al", "Al", "Al", "Al", "Al", "Al", "Al", "Al", "Al", "Al", "Al", "Al", "Al", "Al", "Ni", "Ni", "Ni", "Ni", "Ni", "Ni", "Ni", "Ni", "Ni", "Ni", "Ni", "Ni", "Ni", "Ni", "Al", "Al", "Al", "Al", "Al", "Al", "Al", "Al", "Al", "Al", "Al", "Al", "Al", "Al", "Ni", "Ni", "Ni", "Ni", "Ni", "Ni", "Ni", "Ni", "Ni", "Ni", "Ni", "Ni", "Ni", "Ni", "Al", "Al", "Al", "Al", "Al", "Al", "Al", "Al", "Al", "Al", "Al", "Al", "Al", "Al", "Ni", "Ni", "Ni", "Ni", "Ni", "Ni", "Ni", "Ni", "Ni", "Ni", "Ni", "Ni", "Ni", "Ni", "Al", "Al", "Al", "Al", "Al", "Al", "Al", "Al", "Al", "Al", "Al", "Al", "Al", "Al", "Ni", "Ni", "Ni", "Ni", "Ni", "Ni", "Ni", "Ni", "Ni", "Ni", "Ni", "Ni", "Ni", "Ni", "Al", "Al", "Al", "Al", "Al", "Al", "Al", "Al", "Al", "Al", "Al", "Al", "Al", "Al", "Ni", "Ni", "Ni", "Ni", "Ni", "Ni", "Ni", "Ni", "Ni", "Ni", "Ni", "Ni", "Ni", "Ni", "Al", "Al", "Al", "Al", "Al", "Al", "Al", "Al", "Al", "Al", "Al", "Al", "Al", "Al", "Ni", "Ni", "Ni", "Ni", "Ni", "Ni", "Ni", "Ni", "Ni", "Ni", "Ni", "Ni", "Ni", "Ni"], "positions_A": [[-16.894, -27.01, 25.478], [-17.201, -24.581, 21.294], [-14.806, -25.692, 23.395], [-14.584, -26.302, 19.061], [-16.909, -24.457, 27.139], [-12.571, -26.974, 25.475], [-12.563, -24.886, 21.261], [-10.404, -25.742, 23.396], [-11.456, -27.212, 19.578], [-12.497, -24.47, 27.143], [-14.732, -23.181, 25.454], [-14.886, -20.634, 21.307], [-12.563, -21.999, 23.32], [-15.321, -22.873, 19.4], [-14.51, -20.682, 27.192], [-16.704, -19.442, 25.449], [-16.71, -16.813, 21.45], [-14.482, -18.02, 23.304], [-17.038, -19.283, 19.642], [-16.564, -16.819, 27.182], [-10.36, -23.258, 25.328], [-10.472, -20.644, 21.445], [-8.132, -21.843, 23.427], [-10.654, -23.217, 19.549], [-10.158, -20.645, 27.13], [-12.338, -19.482, 25.434], [-12.25, -16.978, 21.295], [-10.126, -18.171, 23.408], [-12.701, -19.504, 19.285], [-12.253, -16.918, 27.16], [-14.402, -15.573, 25.459], [-14.292, -13.132, 21.413], [-12.101, -14.383, 23.219], [-14.45, -15.641, 19.662], [-14.47, -13.062, 27.172], [-10.044, -15.625, 25.559], [-9.79, -12.878, 21.31], [-7.817, -14.3, 23.393], [-10.082, -15.555, 19.305], [-10.214, -13.129, 27.236], [-12.363, -11.824, 25.314], [-12.549, -9.427, 21.64], [-10.061, -10.591, 23.347], [-12.06, -11.742, 19.595], [-12.516, -9.359, 27.155], [-8.059, -11.865, 25.586], [-6.401, -8.458, 20.046], [-5.861, -10.638, 23.457], [-7.448, -11.765, 19.298], [-8.18, -9.285, 27.197], [-7.743, -2.667, 17.111], [-3.902, -1.364, 17.089], [0.065, 0.03, 17.104], [-6.858, -5.435, 17.12], [-2.855, -4.026, 17.133], [-5.959, -8.126, 17.173], [-1.936, -6.707, 17.071], [-9.021, -12.216, 17.113], [-5.018, -10.812, 17.11], [-1.146, -9.52, 17.117], [-7.963, -14.861, 17.096], [-4.114, -13.537, 17.119], [-7.014, -17.576, 17.107], [-3.176, -16.248, 17.101], [-5.36, -3.386, 17.092], [-1.439, -1.986, 17.066], [-6.286, -0.645, 17.147], [-4.451, -6.051, 17.024], [-9.22, -4.679, 17.114], [-3.528, -8.817, 16.997], [-8.384, -7.492, 17.166], [-6.536, -12.84, 17.082], [-2.644, -11.528, 17.129], [-7.43, -10.193, 17.079], [-5.57, -15.556, 17.171], [-10.432, -14.232, 17.062], [-4.607, -18.27, 17.07], [-9.444, -16.874, 17.09], [-1.015, -3.381, 15.117], [-5.855, -2.028, 15.117], [-1.952, -0.676, 15.117], [-8.822, -6.085, 15.117], [-4.919, -4.733, 15.117], [-7.885, -8.79, 15.117], [-3.982, -7.437, 15.117], [-2.108, -12.846, 15.117], [-6.948, -11.494, 15.117], [-3.045, -10.142, 15.117], [-9.915, -15.551, 15.117], [-6.012, -14.199, 15.117], [-8.978, -18.256, 15.117], [-5.075, -16.903, 15.117], [-7.339, -4.057, 15.137], [-3.435, -2.704, 15.137], [-8.276, -1.352, 15.137], [-6.402, -6.761, 15.137], [-2.498, -5.409, 15.137], [-5.465, -9.466, 15.137], [-1.562, -8.114, 15.137], [-8.432, -13.523, 15.137], [-4.528, -12.17, 15.137], [-9.369, -10.818, 15.137], [-7.495, -16.227, 15.137], [-3.591, -14.875, 15.137], [-4.372, 0.0, 15.137], [-2.654, -17.579, 15.137], [-2.967, -4.057, 13.117], [-7.807, -2.704, 13.117], [-3.904, -1.352, 13.117], [-2.03, -6.761, 13.117], [-6.87, -5.409, 13.117], [-1.093, -9.466, 13.117], [-5.934, -8.114, 13.117], [-4.06, -13.523, 13.117], [-8.9, -12.17, 13.117], [-4.997, -10.818, 13.117], [-3.123, -16.227, 13.117], [-7.963, -14.875, 13.117], [-2.186, -18.932, 13.117], [-7.026, -17.579, 13.117], [-9.291, -4.733, 13.111], [-5.387, -3.381, 13.111], [-1.483, -2.028, 13.111], [-8.354, -7.437, 13.111], [-4.45, -6.085, 13.111], [-7.417, -10.142, 13.111], [-3.513, -8.79, 13.111], [-10.384, -14.199, 13.111], [-6.48, -12.846, 13.111], [-2.576, -11.494, 13.111], [-9.447, -16.903, 13.111], [-5.543, -15.551, 13.111], [-6.324, -0.676, 13.111], [-4.606, -18.256, 13.111], [-4.919, -4.733, 11.108], [-1.015, -3.381, 11.108], [-5.855, -2.028, 11.108], [-3.982, -7.437, 11.108], [-8.822, -6.085, 11.108], [-3.045, -10.142, 11.108], [-7.885, -8.79, 11.108], [-6.012, -14.199, 11.108], [-2.108, -12.846, 11.108], [-6.948, -11.494, 11.108], [-5.075, -16.903, 11.108], [-9.915, -15.551, 11.108], [-1.952, -0.676, 11.108], [-8.978, -18.256, 11.108], [-2.498, -5.409, 11.094], [-7.339, -4.057, 11.094], [-3.435, -2.704, 11.094], [-1.562, -8.114, 11.094], [-6.402, -6.761, 11.094], [-9.369, -10.818, 11.094], [-5.465, -9.466, 11.094], [-3.591, -14.875, 11.094], [-8.432, -13.523, 11.094], [-4.528, -12.17, 11.094], [-2.654, -17.579, 11.094], [-7.495, -16.227, 11.094], [-8.276, -1.352, 11.094], [-4.372, 0.0, 11.094], [-6.87, -5.409, 9.09], [-2.967, -4.057, 9.09], [-7.807, -2.704, 9.09], [-5.934, -8.114, 9.09], [-2.03, -6.761, 9.09], [-4.997, -10.818, 9.09], [-1.093, -9.466, 9.09], [-7.963, -14.875, 9.09], [-4.06, -13.523, 9.09], [-8.9, -12.17, 9.09], [-7.026, -17.579, 9.09], [-3.123, -16.227, 9.09], [-3.904, -1.352, 9.09], [-2.186, -18.932, 9.09], [-4.45, -6.085, 9.114], [-9.291, -4.733, 9.114], [-5.387, -3.381, 9.114], [-3.513, -8.79, 9.114], [-8.354, -7.437, 9.114], [-2.576, -11.494, 9.114], [-7.417, -10.142, 9.114], [-5.543, -15.551, 9.114], [-10.384, -14.199, 9.114], [-6.48, -12.846, 9.114], [-4.606, -18.256, 9.114], [-9.447, -16.903, 9.114], [-1.483, -2.028, 9.114], [-6.324, -0.676, 9.114], [-8.822, -6.085, 7.019], [-4.919, -4.733, 7.019], [-1.015, -3.381, 7.019], [-7.885, -8.79, 7.019], [-3.982, -7.437, 7.019], [-6.948, -11.494, 7.019], [-3.045, -10.142, 7.019], [-9.915, -15.551, 7.019], [-6.012, -14.199, 7.019], [-2.108, -12.846, 7.019], [-8.978, -18.256, 7.019], [-5.075, -16.903, 7.019], [-5.855, -2.028, 7.019], [-1.952, -0.676, 7.019], [-6.402, -6.761, 7.188], [-2.498, -5.409, 7.188], [-7.339, -4.057, 7.188], [-5.465, -9.466, 7.188], [-1.562, -8.114, 7.188], [-4.528, -12.17, 7.188], [-9.369, -10.818, 7.188], [-7.495, -16.227, 7.188], [-3.591, -14.875, 7.188], [-8.432, -13.523, 7.188], [-4.372, 0.0, 7.188], [-2.654, -17.579, 7.188], [-3.435, -2.704, 7.188], [-8.276, -1.352, 7.188]]}}], "notes_on_the_results": {"notes": ["in the first cell, the atoms of the sheet's lowest plane lie from 1.95 to 2.57 Å over the contact's top plane, and the barriers are means over places that differ by up to 0.20 eV", "in the second cell, the atoms of the sheet's lowest plane lie from 1.96 to 2.56 Å over the contact's top plane, and the barriers are means over places that differ by up to 0.19 eV", "in the slab's own method the sheet's conduction edge lies at −0.02 eV from the Fermi level, so with 0.1 eV of smearing electrons enter that band and hold the Fermi level there; the electron barrier uses HSE06's edge with its spin–orbit shift, which lies at −0.79 eV from that one", "a negative electron barrier means that there is none, and its size is overstated, by up to 0.79 eV, since in the slab's own method, which has no spin–orbit coupling, that band begins to fill so much later", "a bond in the sheet has changed by over 10%, so the barriers only say where the free sheet's edges would lie"]}, "run_times": ["starting structure from the learned potential PET-MAD, 2 runs (190 to 218 atoms): 236 to 241 s each on 16 vCPUs (AMD EPYC).", "r²SCAN+rVV10 relaxation in our DFT code, 2 runs (190 to 218 atoms): 1,522 to 3,888 s each on 60 vCPUs (AMD EPYC, Intel Xeon).", "r²SCAN+rVV10 single point in our DFT code, 2 runs (190 to 218 atoms): 494 to 585 s each on 60 vCPUs (AMD EPYC).", "r²SCAN+rVV10 single points on the whole and its two parts in our DFT code, 2 runs (190 to 218 atoms): 1,026 to 1,331 s each on 60 vCPUs (Intel Xeon).", "HSE06 run on the free sheet of Bi₂Te₃ for its spin–orbit shifts, without the coupling, started from r²SCAN, in our DFT code (5 atoms): 61 s on 16 vCPUs (Intel Xeon).", "HSE06 run on the free sheet of Bi₂Te₃ for its spin–orbit shifts, with the coupling, started from r²SCAN, in our DFT code (5 atoms): 1,877 s on 16 vCPUs (Intel Xeon)."]}